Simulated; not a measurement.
{"formula": "Rb2LiMnH6", "space_group": "P-3m1", "property": "Bader charges", "method": {"name": "r²SCAN, with Bader's analysis of the density", "program": "our DFT code", "known_error": "In our tests on over 100 crystals, our DFT code's and VASP's mean charges of an element differed by 0.01 e in the median, and by about 0.3 e at most, in perchlorates, where our DFT code's match a calculation with all the electrons."}, "notes": ["A Bader charge is not an oxidation state: in a salt it's usually smaller, and in an alloy it also counts how the atoms share the space.", "Our own script averages the atoms' charges, and gives any maximum of the density on a bond between two like atoms of a non-metal or metalloid to those atoms.", "The remaining notes are on the crystal's structure and ground state.", "r²SCAN can choose the wrong magnetic order, or give one to a crystal that really has none."], "caution": "The crystal's structure or ground state is in some doubt; see the notes after the results.", "values": {"mean_charges_e": {"Rb": 0.81, "Li": 0.86, "Mn": 0.91, "H": -0.57}, "mean_basin_volumes_Å3": {"Rb": 29.0, "Li": 3.4, "Mn": 11.3, "H": 12.4}}, "structure": {"cell": {"a": 5.906, "c": 4.868}, "sites": [["Rb", "2d", "1/3", "2/3", 0.2514], ["Li", "1a", 0, 0, 0], ["Mn", "1b", 0, 0, 0.5], ["H", "6i", 0.1313, 0.8687, 0.7036]], "relaxed_in": "r²SCAN", "starting_structure": "a calculated one, made by putting other elements into a structure from the Materials Project or the Crystallography Open Database and relaxing it with the learned potential PET-OMat"}, "ground_state": {"method": "r²SCAN", "program": "our DFT code", "energy_above_hull_meV_per_atom": 0, "magnetic_order": "ferromagnetic", "kind_of_order_is_decided_in_this_method": false}, "notes_on_the_results": {"notes": ["The remaining notes are on the crystal's structure and ground state.", "The magnetic order is undecided, since the lowest states are too close to rank with confidence.", "The gap depends on the order: in r²SCAN and on the same k-points, another state, with opposed spins and no net moment, has a gap that is 0.05 eV wider.", "Without a U, the gap in r²SCAN of a compound with moments on an open d shell can be several times too narrow."]}, "run_times": {"this_property": ["Our DFT code, r²SCAN single point with Bader charges (10 atoms, 384 k-points, spin-polarised): 39 s on 4 vCPUs (Intel Xeon)."]}}